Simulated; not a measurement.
{"material": "RhSn₂ on Ga₂AsP(001)", "family": "metallic compounds on III–V and II–VI semiconductors", "design": {"semiconductor": "Ga2AsP", "face": "(001)", "contact": "RhSn2"}, "name": "RhSn₂ on Ga₂AsP(001)", "semiconductor": "Ga2AsP", "semiconductor_face": "(001)", "contact": "RhSn2", "contact_structure": "relaxed from COD 1523795", "contact_space_group": "I4/mcm", "spin": "none, so any magnetic order is left out", "terminating_element": null, "segregated_element": null, "method": "Periodic cells of alternating semiconductor and contact, each with two interfaces and its own orientation of the contact, which takes the strain. The learned potential PET-MAD chose each cell's endings and arrangement. Our DFT code then relaxed all but the semiconductor's middle in r²SCAN (PAW, 480 eV). A barrier joins r²SCAN's Fermi level to the bulk's HSE06 band edges through the electrostatic potential in that middle, with spin–orbit coupling in the valence edge. It and the interface energy are means of the cell's two interfaces. The interface energy is against the bulk semiconductor and the strained contact, whose strain energy is the learned potential's, at the chemical potentials given, which are in the middle of any range that is left free, and against the pure element for any added atoms. That with no reservoir has each cell at the potentials that favour it least, of those that the two crystals allow with the difference between the two mixed elements held as given. A relaxation has settled once its forces are under 0.12 eV/Å and the next step promises under 0.03 eV, or once they are under 0.35 eV/Å and two steps have gained under 0.03 eV.", "check_against_measurements": {"summary": "This method failed its comparison with measurements on such contacts. Against 47 published barriers of cleanly laid contacts on III–V crystals, nearly all pure metals and two on an antimony-covered face, it was 0.30 eV off (root mean square), and 0.19 eV too low on average. The difference between two contacts on one crystal was 0.22 eV off, which is worse than the 0.17 eV of predicting none, though the difference between two semiconductors under one metal did beat that. These compounds, the ordered alloys and interface energies are unchecked. So these values are this method's, and aren't known to be a real contact's.", "properties": {}}, "notes": ["arsenic's chemical potential is against its layers as r²SCAN relaxed them, which lie much further apart than in grey arsenic", "every interface is clean and at 0 K; the search lets the outer 3 to 4 Å of each crystal mix, which for a reactive metal can take up most or all of the contact, as that may be only 11 Å thick", "the search is short and can miss the lowest arrangement, and the barriers have no image lowering or band bending", "the k-mesh is shifted to leave out the zone's centre, so states at a band's very edge aren't sampled; a negative barrier means that the Fermi level lies in the band, and its size is rough", "VASP supplied the band edges' small steps from the k-mesh to the true extrema, and the spin–orbit shift", "the two mixed elements' chemical potentials differ as the energies of formation of GaAs and GaP do, or as nearly as the contact allows", "Ga₂AsP is an ordered crystal, which stands for the alloy with equal parts"], "caution": "Some of these results are doubtful; see the notes after them.", "electron_barrier_eV": 1.23, "hole_barrier_eV": 0.57, "hse06_band_gap_eV": 1.81, "interface_energy_J_per_m2": 0.93, "interface_energy_with_no_reservoir_J_per_m2": 1.43, "values_are": "means over the cells", "cells_without_a_result": 0, "barrier_standard_error_eV": 0.08, "barrier_standard_error_is": "from the 0.14 eV by which such a contact's cells usually scatter", "chemical_potentials_against_the_elements_eV": {"Ga": -0.44, "As": -0.44, "P": -0.59, "Rh": -0.66, "Sn": -0.33}, "cells": [{"contact_face": "(110)", "contact_strains_percent": [1.9, -2.8], "area_angstrom2": 77.2, "formula": "As20Ga47P20Rh24Sn40", "electron_barrier_eV": 1.13, "hole_barrier_eV": 0.68, "interface_energy_J_per_m2": 0.88, "k_mesh": [6, 2, 1], "largest_force_eV_per_angstrom": 0.06, "relaxation_settled": true, "thickest_mixed_layer_angstrom": 1.1, "contact_atoms": 64, "contact_atoms_over_3.6_angstrom_from_the_semiconductors": 40, "structure_from_the_learned_potential": {"lattice_angstrom": [[3.93, 3.931, 0.0], [-11.791, 7.861, 0.0], [6.713, -2.467, 40.49]], "species": ["Sn", "Sn", "Sn", "Sn", "Sn", "Sn", "Sn", "Sn", "Sn", "Rh", "Rh", "Rh", "Rh", "Rh", "Rh", "Ga", "Sn", "Sn", "Ga", "Ga", "Ga", "Ga", "Ga", "As", "As", "As", "As", "As", "Ga", "Ga", "Ga", "Ga", "Ga", "P", "P", "P", "P", "P", "Ga", "Ga", "Ga", "Ga", "Ga", "As", "As", "As", "As", "As", "Ga", "Ga", "Ga", "Ga", "Ga", "P", "P", "P", "P", "P", "Ga", "Ga", "Ga", "Ga", "Ga", "As", "As", "As", "As", "As", "Ga", "Ga", "Ga", "Ga", "Ga", "P", "P", "P", "P", "P", "Ga", "Ga", "Ga", "Ga", "Ga", "As", "As", "As", "As", "As", "Ga", "Ga", "Ga", "Ga", "Ga", "P", "P", "P", "P", "P", "Ga", "Ga", "Ga", "Ga", "Ga", "Sn", "Sn", "Ga", "Rh", "Rh", "Rh", "Rh", "Rh", "Rh", "Sn", "Sn", "Sn", "Sn", "Sn", "Sn", "Sn", "Sn", "Sn", "Sn", "Sn", "Sn", "Rh", "Rh", "Rh", "Rh", "Rh", "Rh", "Sn", "Sn", "Sn", "Sn", "Sn", "Sn", "Sn", "Sn", "Sn", "Sn", "Sn", "Sn", "Rh", "Rh", "Rh", "Rh", "Rh", "Rh", "Sn", "Sn", "Sn"], "cartesian_positions_angstrom": [[-7.601, 11.321, -15.844], [-4.11, 4.11, -15.796], [-5.484, 9.223, -15.852], [-6.288, 6.15, -15.781], [1.049, 2.675, -15.673], [-0.971, 4.834, -15.64], [-3.361, 6.964, -14.182], [-8.431, 8.326, -14.145], [-1.933, 1.799, -13.997], [-0.741, 6.63, -13.621], [2.739, 3.054, -13.594], [-7.911, 5.673, -13.691], [0.812, 0.895, -13.553], [-2.593, 4.44, -13.514], [-5.954, 7.713, -13.129], [-6.415, 10.246, -13.12], [-5.516, 5.087, -12.629], [0.748, 2.954, -11.956], [-0.888, 4.967, -11.837], [3.78, 3.817, -11.375], [-3.489, 3.906, -11.241], [-4.34, 8.076, -11.296], [-7.321, 7.739, -11.131], [-3.919, 5.998, -9.873], [-7.837, 9.757, -9.818], [-0.032, 5.974, -9.747], [-0.011, 1.738, -9.728], [-7.877, 5.899, -9.666], [-9.804, 9.738, -8.332], [-2.012, 6.001, -8.324], [-5.829, 5.888, -8.317], [-5.939, 9.841, -8.267], [-1.984, 1.945, -8.297], [-9.823, 7.846, -6.924], [-5.893, 3.966, -6.931], [-5.894, 7.852, -6.963], [1.964, 3.885, -6.988], [-1.972, 3.965, -7.004], [-7.861, 7.862, -5.61], [-3.93, 3.931, -5.61], [-3.93, 7.862, -5.61], [0.0, 0.0, -5.61], [0.0, 3.931, -5.61], [-7.861, 9.827, -4.171], [-3.93, 5.896, -4.171], [-7.861, 5.896, -4.171], [0.0, 1.965, -4.171], [0.0, 5.896, -4.171], [-9.826, 9.827, -2.731], [-5.896, 5.896, -2.731], [-5.896, 9.827, -2.731], [-1.965, 1.965, -2.731], [-1.965, 5.896, -2.731], [-9.826, 7.862, -1.39], [-5.896, 3.931, -1.39], [-5.896, 7.862, -1.39], [1.965, 3.931, -1.39], [-1.965, 3.931, -1.39], [-7.861, 7.862, -0.048], [-3.93, 3.931, -0.048], [-3.93, 7.862, -0.048], [0.0, 0.0, -0.048], [0.0, 3.931, -0.048], [-7.861, 9.827, 1.39], [-3.93, 5.896, 1.39], [-7.861, 5.896, 1.39], [0.0, 1.965, 1.39], [0.0, 5.896, 1.39], [-9.826, 9.827, 2.83], [-5.896, 5.896, 2.83], [-5.896, 9.827, 2.83], [-1.965, 1.965, 2.83], [-1.965, 5.896, 2.83], [-9.826, 7.862, 4.172], [-5.896, 3.931, 4.172], [-5.896, 7.862, 4.172], [1.965, 3.931, 4.172], [-1.965, 3.931, 4.172], [-7.861, 7.862, 5.513], [-3.93, 3.931, 5.513], [-3.93, 7.862, 5.513], [0.0, 0.0, 5.513], [0.0, 3.931, 5.513], [-7.861, 9.825, 6.947], [-3.956, 5.894, 7.009], [-7.91, 5.892, 6.912], [0.016, 1.962, 6.913], [0.047, 5.905, 6.997], [1.953, 1.994, 8.351], [-5.902, 9.781, 8.386], [-6.014, 5.93, 8.383], [-1.939, 5.921, 8.42], [-1.866, 1.943, 8.418], [-9.834, 7.876, 9.667], [-1.646, 3.938, 9.722], [-2.169, 7.908, 9.749], [2.075, 3.9, 9.784], [-6.052, 7.847, 9.794], [-7.737, 11.265, 11.022], [-4.048, 7.422, 11.08], [-8.057, 8.276, 11.165], [0.194, 4.109, 11.255], [-5.018, 4.775, 11.709], [-2.91, 3.266, 11.841], [-5.069, 9.449, 12.552], [1.566, 2.486, 13.016], [-7.712, 9.885, 13.006], [-4.444, 6.512, 13.362], [-0.857, 3.137, 13.444], [0.891, 5.177, 13.454], [-6.619, 4.664, 13.561], [-9.591, 7.905, 13.602], [-1.782, 5.893, 13.875], [-0.453, 0.581, 14.021], [-6.952, 7.297, 14.081], [-4.815, 4.918, 15.538], [-2.653, 2.909, 15.549], [-6.131, 10.222, 15.684], [-9.201, 9.428, 15.738], [-4.112, 8.033, 15.701], [0.503, 3.708, 15.713], [-1.784, 5.881, 16.982], [-0.448, 0.648, 17.072], [-7.025, 7.18, 17.11], [-6.362, 4.544, 17.885], [-1.133, 3.286, 17.866], [-7.653, 9.816, 17.907], [-4.423, 6.517, 17.92], [0.872, 5.231, 17.929], [-9.626, 7.854, 18.022], [-5.05, 9.147, 18.745], [-3.752, 3.91, 18.644], [1.504, 2.613, 18.724], [-5.97, 6.122, 20.204], [-0.724, 4.835, 20.15], [-7.269, 11.374, 20.215], [-2.847, 6.928, 20.166], [-1.523, 1.696, 20.171], [-8.058, 8.253, 20.234], [-3.751, 3.909, 21.624], [1.505, 2.601, 21.681], [-5.045, 9.156, 21.731], [-4.411, 6.544, 22.476], [0.843, 5.207, 22.469], [-9.617, 7.845, 22.514], [-6.363, 4.544, 22.448], [-1.134, 3.265, 22.368], [-7.647, 9.824, 22.473], [-7.012, 7.19, 23.394], [-1.785, 5.868, 23.292], [-0.467, 0.642, 23.292]]}, "structure_relaxed_in_r2scan": {"lattice_angstrom": [[3.93, 3.931, 0.0], [-11.791, 7.861, 0.0], [6.722, -2.457, 40.474]], "species": ["Sn", "Sn", "Sn", "Sn", "Sn", "Sn", "Sn", "Sn", "Sn", "Rh", "Rh", "Rh", "Rh", "Rh", "Rh", "Ga", "Sn", "Sn", "Ga", "Ga", "Ga", "Ga", "Ga", "As", "As", "As", "As", "As", "Ga", "Ga", "Ga", "Ga", "Ga", "P", "P", "P", "P", "P", "Ga", "Ga", "Ga", "Ga", "Ga", "As", "As", "As", "As", "As", "Ga", "Ga", "Ga", "Ga", "Ga", "P", "P", "P", "P", "P", "Ga", "Ga", "Ga", "Ga", "Ga", "As", "As", "As", "As", "As", "Ga", "Ga", "Ga", "Ga", "Ga", "P", "P", "P", "P", "P", "Ga", "Ga", "Ga", "Ga", "Ga", "As", "As", "As", "As", "As", "Ga", "Ga", "Ga", "Ga", "Ga", "P", "P", "P", "P", "P", "Ga", "Ga", "Ga", "Ga", "Ga", "Sn", "Sn", "Ga", "Rh", "Rh", "Rh", "Rh", "Rh", "Rh", "Sn", "Sn", "Sn", "Sn", "Sn", "Sn", "Sn", "Sn", "Sn", "Sn", "Sn", "Sn", "Rh", "Rh", "Rh", "Rh", "Rh", "Rh", "Sn", "Sn", "Sn", "Sn", "Sn", "Sn", "Sn", "Sn", "Sn", "Sn", "Sn", "Sn", "Rh", "Rh", "Rh", "Rh", "Rh", "Rh", "Sn", "Sn", "Sn"], "cartesian_positions_angstrom": [[-7.599, 11.319, -15.82], [-4.133, 4.084, -15.792], [-5.495, 9.212, -15.824], [-6.281, 6.153, -15.764], [1.053, 2.673, -15.646], [-1.002, 4.818, -15.627], [-3.37, 6.972, -14.191], [-8.432, 8.326, -14.137], [-1.939, 1.802, -13.974], [-0.778, 6.6, -13.599], [2.762, 3.052, -13.585], [-7.899, 5.678, -13.656], [0.83, 0.886, -13.524], [-2.686, 4.444, -13.524], [-5.946, 7.71, -13.138], [-6.393, 10.248, -13.043], [-5.52, 5.055, -12.61], [0.79, 2.966, -11.935], [-0.941, 4.886, -11.852], [3.761, 3.809, -11.349], [-3.463, 3.978, -11.167], [-4.301, 8.061, -11.311], [-7.316, 7.755, -11.135], [-3.912, 6.04, -9.823], [-7.827, 9.75, -9.796], [-0.037, 5.963, -9.78], [-0.009, 1.747, -9.72], [-7.878, 5.898, -9.685], [-9.805, 9.741, -8.322], [-1.981, 5.998, -8.309], [-5.849, 5.896, -8.311], [-5.924, 9.841, -8.262], [-1.995, 1.95, -8.308], [-9.821, 7.848, -6.917], [-5.89, 3.97, -6.925], [-5.894, 7.859, -6.954], [1.963, 3.891, -6.984], [-1.972, 3.96, -6.993], [-7.861, 7.862, -5.61], [-3.93, 3.931, -5.61], [-3.93, 7.862, -5.61], [0.0, 0.0, -5.61], [0.0, 3.931, -5.61], [-7.861, 9.827, -4.171], [-3.93, 5.896, -4.171], [-7.861, 5.896, -4.171], [0.0, 1.965, -4.171], [0.0, 5.896, -4.171], [-9.826, 9.827, -2.731], [-5.896, 5.896, -2.731], [-5.896, 9.827, -2.731], [-1.965, 1.965, -2.731], [-1.965, 5.896, -2.731], [-9.826, 7.862, -1.39], [-5.896, 3.931, -1.39], [-5.896, 7.862, -1.39], [1.965, 3.931, -1.39], [-1.965, 3.931, -1.39], [-7.861, 7.862, -0.048], [-3.93, 3.931, -0.048], [-3.93, 7.862, -0.048], [0.0, 0.0, -0.048], [0.0, 3.931, -0.048], [-7.861, 9.827, 1.39], [-3.93, 5.896, 1.39], [-7.861, 5.896, 1.39], [0.0, 1.965, 1.39], [0.0, 5.896, 1.39], [-9.826, 9.827, 2.83], [-5.896, 5.896, 2.83], [-5.896, 9.827, 2.83], [-1.965, 1.965, 2.83], [-1.965, 5.896, 2.83], [-9.826, 7.862, 4.172], [-5.896, 3.931, 4.172], [-5.896, 7.862, 4.172], [1.965, 3.931, 4.172], [-1.965, 3.931, 4.172], [-7.861, 7.862, 5.513], [-3.93, 3.931, 5.513], [-3.93, 7.862, 5.513], [0.0, 0.0, 5.513], [0.0, 3.931, 5.513], [-7.862, 9.827, 6.944], [-3.956, 5.896, 7.008], [-7.914, 5.89, 6.914], [0.023, 1.962, 6.911], [0.04, 5.906, 6.996], [1.956, 1.988, 8.36], [-5.908, 9.788, 8.397], [-6.017, 5.906, 8.389], [-1.942, 5.928, 8.438], [-1.862, 1.946, 8.412], [-9.831, 7.877, 9.679], [-1.645, 3.929, 9.714], [-2.151, 7.911, 9.783], [2.09, 3.902, 9.774], [-6.088, 7.841, 9.773], [-7.74, 11.278, 11.038], [-4.092, 7.386, 11.022], [-8.056, 8.229, 11.19], [0.202, 4.103, 11.237], [-4.941, 4.832, 11.736], [-2.919, 3.231, 11.83], [-5.049, 9.42, 12.554], [1.551, 2.434, 12.922], [-7.718, 9.875, 13.023], [-4.452, 6.619, 13.392], [-0.844, 3.109, 13.418], [0.875, 5.157, 13.457], [-6.583, 4.705, 13.559], [-9.599, 7.878, 13.558], [-1.79, 5.9, 13.839], [-0.469, 0.571, 14.008], [-6.974, 7.3, 14.097], [-4.792, 4.955, 15.539], [-2.649, 2.903, 15.532], [-6.133, 10.218, 15.672], [-9.193, 9.427, 15.706], [-4.09, 8.052, 15.705], [0.49, 3.691, 15.694], [-1.781, 5.885, 16.946], [-0.46, 0.636, 17.042], [-7.023, 7.191, 17.09], [-6.382, 4.578, 17.851], [-1.118, 3.272, 17.874], [-7.646, 9.803, 17.918], [-4.402, 6.505, 17.953], [0.86, 5.246, 17.921], [-9.645, 7.868, 18.008], [-5.047, 9.15, 18.741], [-3.757, 3.912, 18.639], [1.511, 2.623, 18.708], [-5.972, 6.135, 20.21], [-0.723, 4.843, 20.144], [-7.275, 11.384, 20.203], [-2.826, 6.934, 20.156], [-1.509, 1.702, 20.166], [-8.072, 8.237, 20.233], [-3.755, 3.914, 21.626], [1.514, 2.608, 21.672], [-5.049, 9.154, 21.727], [-4.373, 6.51, 22.48], [0.857, 5.217, 22.434], [-9.66, 7.869, 22.534], [-6.398, 4.575, 22.438], [-1.132, 3.281, 22.379], [-7.624, 9.796, 22.442], [-7.011, 7.191, 23.408], [-1.759, 5.887, 23.31], [-0.474, 0.644, 23.294]]}}, {"contact_face": "(001)", "contact_strains_percent": [-3.4, -3.4], "area_angstrom2": 77.2, "formula": "As25Ga50P20Rh16Sn40", "electron_barrier_eV": 1.37, "hole_barrier_eV": 0.44, "interface_energy_J_per_m2": 0.98, "k_mesh": [4, 4, 1], "largest_force_eV_per_angstrom": 0.049, "relaxation_settled": true, "thickest_mixed_layer_angstrom": 0.0, "contact_atoms": 56, "contact_atoms_over_3.6_angstrom_from_the_semiconductors": 40, "structure_from_the_learned_potential": {"lattice_angstrom": [[-7.861, 3.931, 0.0], [-3.93, -7.861, 0.0], [1.002, -1.793, 41.98]], "species": ["Sn", "Sn", "Sn", "Sn", "Sn", "Sn", "Sn", "Sn", "Rh", "Rh", "Rh", "Rh", "Sn", "Sn", "Sn", "Sn", "Sn", "Sn", "Sn", "Sn", "Ga", "Ga", "Ga", "Ga", "Ga", "As", "As", "As", "As", "As", "Ga", "Ga", "Ga", "Ga", "Ga", "P", "P", "P", "P", "P", "Ga", "Ga", "Ga", "Ga", "Ga", "As", "As", "As", "As", "As", "Ga", "Ga", "Ga", "Ga", "Ga", "P", "P", "P", "P", "P", "Ga", "Ga", "Ga", "Ga", "Ga", "As", "As", "As", "As", "As", "Ga", "Ga", "Ga", "Ga", "Ga", "P", "P", "P", "P", "P", "Ga", "Ga", "Ga", "Ga", "Ga", "As", "As", "As", "As", "As", "Ga", "Ga", "Ga", "Ga", "Ga", "P", "P", "P", "P", "P", "Ga", "Ga", "Ga", "Ga", "Ga", "As", "As", "As", "As", "As", "Ga", "Ga", "Ga", "Ga", "Ga", "Sn", "Sn", "Sn", "Sn", "Sn", "Sn", "Sn", "Sn", "Rh", "Rh", "Rh", "Rh", "Sn", "Sn", "Sn", "Sn", "Sn", "Sn", "Sn", "Sn", "Rh", "Rh", "Rh", "Rh", "Sn", "Sn", "Sn", "Sn", "Sn", "Sn", "Sn", "Sn", "Rh", "Rh", "Rh", "Rh"], "cartesian_positions_angstrom": [[-5.641, 2.659, -16.657], [-9.537, -1.886, -16.672], [-6.938, 0.1, -16.629], [-1.094, -1.206, -16.651], [-4.984, -5.787, -16.632], [-3.711, -3.22, -16.592], [-3.671, 0.052, -16.565], [-6.996, -3.196, -16.558], [-11.171, -3.531, -15.309], [-9.235, 0.425, -15.253], [-7.309, -5.501, -15.142], [-5.378, -1.581, -15.068], [-10.186, -1.565, -13.601], [-5.224, -6.441, -13.586], [-3.28, -2.498, -13.54], [-8.197, 2.406, -13.552], [-9.289, -4.504, -13.484], [-4.416, 0.432, -13.466], [-7.348, -0.542, -13.466], [-6.192, -3.614, -13.377], [-7.847, -3.89, -11.207], [-3.083, -3.897, -11.106], [-0.876, -0.061, -11.074], [-3.361, -0.015, -11.019], [-8.41, -0.019, -11.008], [-3.919, -5.906, -9.883], [-7.821, -5.857, -9.762], [-3.92, -2.001, -9.734], [-7.874, 1.978, -9.724], [-7.896, -1.996, -9.712], [-5.838, -5.818, -8.333], [-9.888, -2.042, -8.31], [-5.886, 1.976, -8.324], [-5.889, -1.977, -8.307], [-1.966, -1.971, -8.251], [-9.834, -3.959, -6.936], [-1.977, -3.973, -6.959], [-5.888, -3.913, -6.937], [-5.894, 0.003, -6.976], [-1.958, 0.042, -6.969], [-7.861, -3.931, -5.61], [-7.861, 0.0, -5.61], [-3.93, -3.931, -5.61], [-3.93, 0.0, -5.61], [0.0, 0.0, -5.61], [-7.861, -1.965, -4.171], [-7.861, 1.965, -4.171], [-3.93, -1.965, -4.171], [-3.93, 1.965, -4.171], [-3.93, -5.896, -4.171], [-9.826, -1.965, -2.731], [-1.965, -1.965, -2.731], [-5.896, -1.965, -2.731], [-5.896, 1.965, -2.731], [-5.896, -5.896, -2.731], [-9.826, -3.931, -1.39], [-1.965, -3.931, -1.39], [-5.896, -3.931, -1.39], [-5.896, 0.0, -1.39], [-1.965, 0.0, -1.39], [-7.861, -3.931, -0.048], [-7.861, 0.0, -0.048], [-3.93, -3.931, -0.048], [-3.93, 0.0, -0.048], [0.0, 0.0, -0.048], [-7.861, -1.965, 1.39], [-7.861, 1.965, 1.39], [-3.93, -1.965, 1.39], [-3.93, 1.965, 1.39], [-3.93, -5.896, 1.39], [-9.826, -1.965, 2.83], [-1.965, -1.965, 2.83], [-5.896, -1.965, 2.83], [-5.896, 1.965, 2.83], [-5.896, -5.896, 2.83], [-9.826, -3.931, 4.172], [-1.965, -3.931, 4.172], [-5.896, -3.931, 4.172], [-5.896, 0.0, 4.172], [-1.965, 0.0, 4.172], [-7.861, -3.931, 5.513], [-7.861, 0.0, 5.513], [-3.93, -3.931, 5.513], [-3.93, 0.0, 5.513], [0.0, 0.0, 5.513], [-7.86, -1.967, 6.949], [-7.86, 1.964, 6.941], [-3.95, -1.961, 6.956], [-3.918, 1.959, 6.955], [-3.935, -5.894, 6.95], [-1.971, -1.946, 8.369], [-9.827, -1.965, 8.377], [-5.892, 1.94, 8.377], [-5.886, -5.901, 8.41], [-5.914, -1.954, 8.414], [-9.803, -3.949, 9.698], [-1.99, -3.915, 9.699], [-1.923, -0.011, 9.744], [-5.903, -3.929, 9.764], [-5.945, 0.008, 9.763], [-3.926, 0.002, 11.037], [-3.915, -3.923, 11.082], [-7.778, 3.868, 11.087], [-7.885, -3.926, 11.098], [-7.958, 0.065, 11.112], [-3.901, -5.932, 12.49], [-3.953, 1.952, 12.513], [-3.901, -1.956, 12.512], [-7.913, -1.929, 12.53], [-7.859, 1.981, 12.664], [-5.879, -6.438, 13.789], [-5.894, -1.404, 13.785], [-5.848, 1.078, 13.85], [-2.009, -1.11, 13.881], [-9.87, -1.958, 13.988], [-2.267, -4.232, 16.159], [-5.348, -5.373, 16.246], [-6.303, -2.436, 16.242], [-9.222, -3.393, 16.264], [-4.359, 1.617, 16.33], [-3.367, -1.314, 16.326], [-7.31, 0.691, 16.364], [-0.376, -0.342, 16.379], [-4.297, -3.411, 17.852], [-8.235, -1.405, 17.921], [-2.37, 0.595, 18.039], [-6.276, 2.592, 18.091], [-2.679, -5.024, 19.338], [-5.928, -1.699, 19.341], [-2.654, -1.742, 19.374], [-7.951, 0.916, 19.416], [-4.669, 0.88, 19.431], [-5.979, -4.968, 19.411], [-8.534, -3.671, 19.436], [-3.99, -7.568, 19.451], [-2.356, 0.576, 20.938], [-8.243, -1.379, 20.89], [-6.281, 2.539, 20.951], [-4.311, -3.347, 20.858], [-6.592, 0.233, 22.377], [-4.635, -5.635, 22.387], [-9.907, -3.001, 22.368], [-4.003, -1.067, 22.39], [-7.901, -5.626, 22.388], [-2.034, -3.668, 22.368], [-0.735, -1.077, 22.388], [-6.601, -3.033, 22.371], [-6.287, 2.546, 23.811], [-4.312, -3.359, 23.9], [-2.344, 0.577, 23.87], [-8.253, -1.384, 23.825]]}, "structure_relaxed_in_r2scan": {"lattice_angstrom": [[-7.861, 3.931, 0.0], [-3.93, -7.861, 0.0], [0.984, -1.772, 41.994]], "species": ["Sn", "Sn", "Sn", "Sn", "Sn", "Sn", "Sn", "Sn", "Rh", "Rh", "Rh", "Rh", "Sn", "Sn", "Sn", "Sn", "Sn", "Sn", "Sn", "Sn", "Ga", "Ga", "Ga", "Ga", "Ga", "As", "As", "As", "As", "As", "Ga", "Ga", "Ga", "Ga", "Ga", "P", "P", "P", "P", "P", "Ga", "Ga", "Ga", "Ga", "Ga", "As", "As", "As", "As", "As", "Ga", "Ga", "Ga", "Ga", "Ga", "P", "P", "P", "P", "P", "Ga", "Ga", "Ga", "Ga", "Ga", "As", "As", "As", "As", "As", "Ga", "Ga", "Ga", "Ga", "Ga", "P", "P", "P", "P", "P", "Ga", "Ga", "Ga", "Ga", "Ga", "As", "As", "As", "As", "As", "Ga", "Ga", "Ga", "Ga", "Ga", "P", "P", "P", "P", "P", "Ga", "Ga", "Ga", "Ga", "Ga", "As", "As", "As", "As", "As", "Ga", "Ga", "Ga", "Ga", "Ga", "Sn", "Sn", "Sn", "Sn", "Sn", "Sn", "Sn", "Sn", "Rh", "Rh", "Rh", "Rh", "Sn", "Sn", "Sn", "Sn", "Sn", "Sn", "Sn", "Sn", "Rh", "Rh", "Rh", "Rh", "Sn", "Sn", "Sn", "Sn", "Sn", "Sn", "Sn", "Sn", "Rh", "Rh", "Rh", "Rh"], "cartesian_positions_angstrom": [[-5.627, 2.639, -16.654], [-9.512, -1.905, -16.682], [-6.921, 0.109, -16.635], [-1.09, -1.215, -16.649], [-4.945, -5.784, -16.653], [-3.694, -3.239, -16.606], [-3.629, 0.046, -16.566], [-6.989, -3.199, -16.581], [-11.164, -3.55, -15.35], [-9.213, 0.403, -15.266], [-7.256, -5.5, -15.155], [-5.36, -1.562, -15.165], [-10.191, -1.59, -13.607], [-5.175, -6.46, -13.572], [-3.28, -2.491, -13.541], [-8.176, 2.387, -13.567], [-9.279, -4.527, -13.515], [-4.415, 0.421, -13.466], [-7.312, -0.564, -13.464], [-6.167, -3.582, -13.403], [-7.826, -3.879, -11.216], [-3.125, -3.9, -11.08], [-0.886, -0.034, -11.071], [-3.364, -0.015, -10.993], [-8.41, -0.029, -11.003], [-3.936, -5.903, -9.843], [-7.85, -5.848, -9.751], [-3.937, -2.002, -9.711], [-7.882, 1.988, -9.734], [-7.901, -1.996, -9.691], [-5.862, -5.814, -8.312], [-9.894, -2.038, -8.287], [-5.9, 1.981, -8.311], [-5.899, -1.972, -8.283], [-1.971, -1.966, -8.236], [-9.834, -3.957, -6.929], [-1.975, -3.968, -6.952], [-5.896, -3.908, -6.927], [-5.896, 0.01, -6.971], [-1.96, 0.043, -6.961], [-7.861, -3.931, -5.61], [-7.861, 0.0, -5.61], [-3.93, -3.931, -5.61], [-3.93, 0.0, -5.61], [0.0, 0.0, -5.61], [-7.861, -1.965, -4.171], [-7.861, 1.965, -4.171], [-3.93, -1.965, -4.171], [-3.93, 1.965, -4.171], [-3.93, -5.896, -4.171], [-9.826, -1.965, -2.731], [-1.965, -1.965, -2.731], [-5.896, -1.965, -2.731], [-5.896, 1.965, -2.731], [-5.896, -5.896, -2.731], [-9.826, -3.931, -1.39], [-1.965, -3.931, -1.39], [-5.896, -3.931, -1.39], [-5.896, 0.0, -1.39], [-1.965, 0.0, -1.39], [-7.861, -3.931, -0.048], [-7.861, 0.0, -0.048], [-3.93, -3.931, -0.048], [-3.93, 0.0, -0.048], [0.0, 0.0, -0.048], [-7.861, -1.965, 1.39], [-7.861, 1.965, 1.39], [-3.93, -1.965, 1.39], [-3.93, 1.965, 1.39], [-3.93, -5.896, 1.39], [-9.826, -1.965, 2.83], [-1.965, -1.965, 2.83], [-5.896, -1.965, 2.83], [-5.896, 1.965, 2.83], [-5.896, -5.896, 2.83], [-9.826, -3.931, 4.172], [-1.965, -3.931, 4.172], [-5.896, -3.931, 4.172], [-5.896, 0.0, 4.172], [-1.965, 0.0, 4.172], [-7.861, -3.931, 5.513], [-7.861, 0.0, 5.513], [-3.93, -3.931, 5.513], [-3.93, 0.0, 5.513], [0.0, 0.0, 5.513], [-7.86, -1.969, 6.948], [-7.864, 1.964, 6.942], [-3.95, -1.962, 6.956], [-3.922, 1.958, 6.954], [-3.938, -5.896, 6.948], [-1.973, -1.954, 8.369], [-9.829, -1.976, 8.37], [-5.898, 1.936, 8.373], [-5.89, -5.904, 8.406], [-5.914, -1.962, 8.413], [-9.803, -3.955, 9.691], [-1.995, -3.932, 9.687], [-1.932, -0.015, 9.737], [-5.91, -3.936, 9.758], [-5.948, 0.004, 9.754], [-3.934, -0.005, 11.024], [-3.92, -3.937, 11.058], [-7.785, 3.858, 11.063], [-7.89, -3.942, 11.088], [-7.964, 0.033, 11.089], [-3.899, -5.94, 12.468], [-3.964, 1.944, 12.524], [-3.896, -1.976, 12.489], [-7.92, -1.959, 12.523], [-7.865, 1.958, 12.62], [-5.868, -6.444, 13.779], [-5.889, -1.41, 13.759], [-5.88, 1.068, 13.846], [-2.003, -1.158, 13.861], [-9.88, -1.938, 13.999], [-2.3, -4.206, 16.183], [-5.324, -5.342, 16.241], [-6.294, -2.441, 16.242], [-9.208, -3.387, 16.294], [-4.339, 1.648, 16.354], [-3.386, -1.312, 16.32], [-7.286, 0.73, 16.345], [-0.36, -0.354, 16.382], [-4.318, -3.393, 17.942], [-8.227, -1.36, 17.929], [-2.352, 0.612, 18.048], [-6.273, 2.596, 18.13], [-2.678, -5.024, 19.354], [-5.922, -1.665, 19.348], [-2.642, -1.729, 19.384], [-7.957, 0.949, 19.431], [-4.666, 0.88, 19.43], [-5.989, -4.956, 19.414], [-8.521, -3.663, 19.431], [-3.978, -7.543, 19.463], [-2.354, 0.59, 20.958], [-8.245, -1.362, 20.9], [-6.276, 2.554, 20.976], [-4.319, -3.327, 20.905], [-6.591, 0.25, 22.383], [-4.642, -5.628, 22.401], [-9.902, -2.99, 22.376], [-3.983, -1.053, 22.399], [-7.902, -5.615, 22.394], [-2.028, -3.666, 22.374], [-0.732, -1.068, 22.393], [-6.602, -3.006, 22.373], [-6.287, 2.559, 23.796], [-4.306, -3.34, 23.869], [-2.35, 0.591, 23.87], [-8.246, -1.365, 23.816]]}}, {"contact_face": "(110)", "contact_strains_percent": [5.1, -5.8], "area_angstrom2": 77.2, "formula": "As25Ga48P20Rh25Sn42", "electron_barrier_eV": 1.21, "hole_barrier_eV": 0.59, "interface_energy_J_per_m2": 0.92, "rough_electron_barriers_at_the_semiconductors_upper_and_lower_faces_from_the_field_in_its_middle_eV": [1.33, 1.1], "k_mesh": [6, 2, 1], "largest_force_eV_per_angstrom": 0.088, "relaxation_settled": true, "thickest_mixed_layer_angstrom": 1.1, "contact_atoms": 67, "contact_atoms_over_3.6_angstrom_from_the_semiconductors": 44, "structure_from_the_learned_potential": {"lattice_angstrom": [[3.93, 3.931, 0.0], [-11.791, 7.861, 0.0], [5.785, -3.92, 43.269]], "species": ["Sn", "Sn", "Sn", "Sn", "Sn", "Sn", "Sn", "Sn", "Sn", "Rh", "Rh", "Rh", "Rh", "Rh", "Rh", "Sn", "Ga", "Sn", "Sn", "Rh", "Ga", "Ga", "Ga", "As", "As", "As", "As", "As", "Ga", "Ga", "Ga", "Ga", "Ga", "P", "P", "P", "P", "P", "Ga", "Ga", "Ga", "Ga", "Ga", "As", "As", "As", "As", "As", "Ga", "Ga", "Ga", "Ga", "Ga", "P", "P", "P", "P", "P", "Ga", "Ga", "Ga", "Ga", "Ga", "As", "As", "As", "As", "As", "Ga", "Ga", "Ga", "Ga", "Ga", "P", "P", "P", "P", "P", "Ga", "Ga", "Ga", "Ga", "Ga", "As", "As", "As", "As", "As", "Ga", "Ga", "Ga", "Ga", "Ga", "P", "P", "P", "P", "P", "Ga", "Ga", "Ga", "Ga", "Ga", "As", "As", "As", "As", "As", "Ga", "Ga", "Ga", "Ga", "Sn", "Sn", "Sn", "Rh", "Rh", "Rh", "Rh", "Rh", "Rh", "Sn", "Sn", "Sn", "Sn", "Sn", "Sn", "Sn", "Sn", "Sn", "Sn", "Sn", "Sn", "Rh", "Rh", "Rh", "Rh", "Rh", "Rh", "Sn", "Sn", "Sn", "Sn", "Sn", "Sn", "Sn", "Sn", "Sn", "Sn", "Sn", "Sn", "Rh", "Rh", "Rh", "Rh", "Rh", "Rh", "Sn", "Sn", "Sn"], "cartesian_positions_angstrom": [[-5.641, 9.655, -15.791], [-1.502, 5.31, -15.73], [3.764, 3.954, -15.753], [0.809, 3.209, -15.734], [-6.678, 6.608, -15.721], [-4.385, 4.482, -15.679], [-3.6, 7.513, -14.179], [-8.75, 9.031, -14.027], [-2.319, 2.143, -13.937], [0.387, 1.6, -13.7], [-6.572, 10.857, -13.671], [-1.038, 6.882, -13.567], [-6.309, 8.1, -13.52], [-0.489, 4.199, -13.472], [-5.34, 5.595, -13.346], [-8.198, 6.23, -12.654], [1.614, 3.33, -12.491], [-2.849, 5.04, -12.452], [-11.729, 7.855, -11.495], [-3.887, 7.779, -11.451], [-5.267, 3.984, -11.181], [-0.378, 4.078, -11.012], [-6.432, 7.859, -11.049], [-3.962, 5.886, -9.833], [-7.762, 5.81, -9.848], [-7.751, 9.705, -9.829], [-0.104, 6.09, -9.749], [-0.057, 1.999, -9.722], [-5.832, 9.883, -8.35], [-9.78, 9.808, -8.362], [-2.012, 5.858, -8.278], [-2.041, 1.962, -8.283], [-5.873, 5.886, -8.272], [-9.803, 7.88, -6.971], [-5.909, 3.916, -6.945], [-5.879, 7.895, -6.98], [1.962, 3.902, -6.986], [-1.98, 3.903, -6.936], [-7.861, 7.862, -5.61], [-3.93, 3.931, -5.61], [-3.93, 7.862, -5.61], [0.0, 0.0, -5.61], [0.0, 3.931, -5.61], [-7.861, 9.827, -4.171], [-3.93, 5.896, -4.171], [-7.861, 5.896, -4.171], [0.0, 1.965, -4.171], [0.0, 5.896, -4.171], [-9.826, 9.827, -2.731], [-5.896, 5.896, -2.731], [-5.896, 9.827, -2.731], [-1.965, 1.965, -2.731], [-1.965, 5.896, -2.731], [-9.826, 7.862, -1.39], [-5.896, 3.931, -1.39], [-5.896, 7.862, -1.39], [1.965, 3.931, -1.39], [-1.965, 3.931, -1.39], [-7.861, 7.862, -0.048], [-3.93, 3.931, -0.048], [-3.93, 7.862, -0.048], [0.0, 0.0, -0.048], [0.0, 3.931, -0.048], [-7.861, 9.827, 1.39], [-3.93, 5.896, 1.39], [-7.861, 5.896, 1.39], [0.0, 1.965, 1.39], [0.0, 5.896, 1.39], [-9.826, 9.827, 2.83], [-5.896, 5.896, 2.83], [-5.896, 9.827, 2.83], [-1.965, 1.965, 2.83], [-1.965, 5.896, 2.83], [-9.826, 7.862, 4.172], [-5.896, 3.931, 4.172], [-5.896, 7.862, 4.172], [1.965, 3.931, 4.172], [-1.965, 3.931, 4.172], [-7.861, 7.862, 5.513], [-3.93, 3.931, 5.513], [-3.93, 7.862, 5.513], [0.0, 0.0, 5.513], [0.0, 3.931, 5.513], [-7.851, 9.806, 6.958], [-3.947, 5.9, 6.966], [-7.849, 5.888, 6.957], [0.012, 1.974, 6.933], [-0.013, 5.906, 6.953], [-1.954, 2.018, 8.355], [-9.826, 9.79, 8.383], [-5.879, 9.783, 8.393], [-1.979, 5.92, 8.395], [-5.904, 5.909, 8.425], [1.964, 3.964, 9.628], [-9.874, 7.793, 9.725], [-1.99, 3.97, 9.751], [-5.907, 3.939, 9.776], [-5.9, 7.851, 9.815], [0.032, 3.937, 10.994], [3.825, 3.866, 11.074], [-7.927, 7.869, 11.096], [-3.952, 3.961, 11.132], [-3.906, 7.841, 11.178], [0.629, 1.935, 12.16], [0.061, 5.885, 12.494], [-7.895, 5.933, 12.584], [-8.031, 9.779, 12.633], [-3.969, 5.883, 12.69], [-5.99, 9.757, 14.006], [-1.852, 5.537, 14.005], [-6.014, 6.328, 14.132], [-0.18, 2.469, 14.242], [-2.956, 2.085, 15.085], [-8.854, 8.899, 15.162], [-3.591, 7.704, 15.375], [-1.03, 4.025, 15.832], [-6.185, 8.158, 15.907], [-6.746, 10.853, 16.213], [-1.329, 6.717, 16.321], [0.645, 1.789, 16.394], [-5.8, 5.515, 16.487], [2.464, 3.766, 16.6], [-3.314, 4.777, 16.853], [-8.237, 6.342, 16.94], [-7.365, 9.309, 18.367], [-0.923, 2.729, 18.33], [0.019, 5.742, 18.405], [-5.193, 7.135, 18.497], [-10.26, 8.432, 18.53], [-2.312, 7.874, 18.589], [-8.265, 6.237, 19.946], [-3.084, 4.849, 19.879], [2.235, 3.656, 19.748], [-6.924, 10.824, 20.697], [-5.692, 5.552, 20.756], [-0.442, 4.239, 20.598], [-6.303, 8.198, 20.772], [-1.105, 6.851, 20.818], [0.25, 1.649, 20.747], [-8.914, 8.906, 21.51], [-3.722, 7.491, 21.558], [-2.389, 2.26, 21.468], [-5.824, 9.739, 23.026], [-4.521, 4.482, 23.023], [0.74, 3.185, 22.956], [-6.826, 6.643, 23.028], [-1.571, 5.296, 22.996], [3.689, 4.031, 22.978], [-3.706, 7.523, 24.52], [-2.369, 2.322, 24.454], [-8.944, 8.804, 24.493], [-6.343, 8.177, 25.234], [-1.068, 6.866, 25.22], [0.243, 1.627, 25.249], [-5.683, 5.552, 25.315], [-0.384, 4.253, 25.263], [-6.971, 10.802, 25.339], [-8.298, 6.194, 26.223], [-3.035, 4.92, 26.168], [2.209, 3.599, 26.066]]}, "structure_relaxed_in_r2scan": {"lattice_angstrom": [[3.93, 3.931, 0.0], [-11.791, 7.861, 0.0], [5.787, -3.889, 43.296]], "species": ["Sn", "Sn", "Sn", "Sn", "Sn", "Sn", "Sn", "Sn", "Sn", "Rh", "Rh", "Rh", "Rh", "Rh", "Rh", "Sn", "Ga", "Sn", "Sn", "Rh", "Ga", "Ga", "Ga", "As", "As", "As", "As", "As", "Ga", "Ga", "Ga", "Ga", "Ga", "P", "P", "P", "P", "P", "Ga", "Ga", "Ga", "Ga", "Ga", "As", "As", "As", "As", "As", "Ga", "Ga", "Ga", "Ga", "Ga", "P", "P", "P", "P", "P", "Ga", "Ga", "Ga", "Ga", "Ga", "As", "As", "As", "As", "As", "Ga", "Ga", "Ga", "Ga", "Ga", "P", "P", "P", "P", "P", "Ga", "Ga", "Ga", "Ga", "Ga", "As", "As", "As", "As", "As", "Ga", "Ga", "Ga", "Ga", "Ga", "P", "P", "P", "P", "P", "Ga", "Ga", "Ga", "Ga", "Ga", "As", "As", "As", "As", "As", "Ga", "Ga", "Ga", "Ga", "Sn", "Sn", "Sn", "Rh", "Rh", "Rh", "Rh", "Rh", "Rh", "Sn", "Sn", "Sn", "Sn", "Sn", "Sn", "Sn", "Sn", "Sn", "Sn", "Sn", "Sn", "Rh", "Rh", "Rh", "Rh", "Rh", "Rh", "Sn", "Sn", "Sn", "Sn", "Sn", "Sn", "Sn", "Sn", "Sn", "Sn", "Sn", "Sn", "Rh", "Rh", "Rh", "Rh", "Rh", "Rh", "Sn", "Sn", "Sn"], "cartesian_positions_angstrom": [[-5.659, 9.615, -15.766], [-1.513, 5.291, -15.745], [3.769, 3.937, -15.762], [0.789, 3.183, -15.742], [-6.68, 6.582, -15.722], [-4.394, 4.472, -15.702], [-3.596, 7.543, -14.138], [-8.772, 9.004, -14.041], [-2.31, 2.125, -13.911], [0.378, 1.572, -13.695], [-6.604, 10.832, -13.644], [-1.065, 6.862, -13.608], [-6.357, 8.062, -13.501], [-0.456, 4.185, -13.487], [-5.269, 5.609, -13.333], [-8.228, 6.236, -12.639], [1.631, 3.281, -12.459], [-2.815, 5.037, -12.466], [-11.738, 7.852, -11.458], [-3.979, 7.81, -11.409], [-5.308, 3.971, -11.232], [-0.356, 4.091, -11.015], [-6.515, 7.894, -11.015], [-3.951, 5.877, -9.844], [-7.782, 5.832, -9.819], [-7.757, 9.725, -9.767], [-0.09, 6.114, -9.758], [-0.041, 2.017, -9.712], [-5.829, 9.888, -8.307], [-9.788, 9.813, -8.328], [-2.008, 5.875, -8.29], [-2.036, 1.985, -8.279], [-5.867, 5.874, -8.282], [-9.811, 7.883, -6.946], [-5.903, 3.915, -6.94], [-5.884, 7.881, -6.972], [1.961, 3.924, -6.979], [-1.972, 3.932, -6.936], [-7.861, 7.862, -5.61], [-3.93, 3.931, -5.61], [-3.93, 7.862, -5.61], [0.0, 0.0, -5.61], [0.0, 3.931, -5.61], [-7.861, 9.827, -4.171], [-3.93, 5.896, -4.171], [-7.861, 5.896, -4.171], [0.0, 1.965, -4.171], [0.0, 5.896, -4.171], [-9.826, 9.827, -2.731], [-5.896, 5.896, -2.731], [-5.896, 9.827, -2.731], [-1.965, 1.965, -2.731], [-1.965, 5.896, -2.731], [-9.826, 7.862, -1.39], [-5.896, 3.931, -1.39], [-5.896, 7.862, -1.39], [1.965, 3.931, -1.39], [-1.965, 3.931, -1.39], [-7.861, 7.862, -0.048], [-3.93, 3.931, -0.048], [-3.93, 7.862, -0.048], [0.0, 0.0, -0.048], [0.0, 3.931, -0.048], [-7.861, 9.827, 1.39], [-3.93, 5.896, 1.39], [-7.861, 5.896, 1.39], [0.0, 1.965, 1.39], [0.0, 5.896, 1.39], [-9.826, 9.827, 2.83], [-5.896, 5.896, 2.83], [-5.896, 9.827, 2.83], [-1.965, 1.965, 2.83], [-1.965, 5.896, 2.83], [-9.826, 7.862, 4.172], [-5.896, 3.931, 4.172], [-5.896, 7.862, 4.172], [1.965, 3.931, 4.172], [-1.965, 3.931, 4.172], [-7.861, 7.862, 5.513], [-3.93, 3.931, 5.513], [-3.93, 7.862, 5.513], [0.0, 0.0, 5.513], [0.0, 3.931, 5.513], [-7.854, 9.813, 6.956], [-3.943, 5.9, 6.958], [-7.848, 5.89, 6.952], [0.008, 1.972, 6.932], [-0.009, 5.905, 6.95], [-1.953, 2.017, 8.36], [-9.834, 9.79, 8.386], [-5.876, 9.783, 8.392], [-1.978, 5.923, 8.395], [-5.9, 5.909, 8.425], [1.955, 3.963, 9.631], [-9.862, 7.796, 9.721], [-1.991, 3.974, 9.74], [-5.914, 3.94, 9.766], [-5.887, 7.852, 9.8], [0.023, 3.946, 10.99], [3.832, 3.858, 11.052], [-7.907, 7.875, 11.084], [-3.955, 3.953, 11.106], [-3.906, 7.84, 11.18], [0.603, 1.939, 12.146], [0.045, 5.897, 12.511], [-7.885, 5.937, 12.587], [-7.979, 9.788, 12.609], [-3.967, 5.862, 12.672], [-5.976, 9.754, 14.012], [-1.873, 5.554, 14.019], [-6.001, 6.32, 14.112], [-0.169, 2.471, 14.226], [-2.933, 2.131, 15.069], [-8.87, 8.884, 15.111], [-3.578, 7.699, 15.373], [-0.971, 4.045, 15.844], [-6.177, 8.165, 15.934], [-6.769, 10.866, 16.205], [-1.28, 6.737, 16.301], [0.594, 1.767, 16.389], [-5.779, 5.519, 16.466], [2.421, 3.737, 16.581], [-3.282, 4.805, 16.843], [-8.236, 6.343, 16.907], [-7.377, 9.305, 18.355], [-0.934, 2.733, 18.342], [0.019, 5.735, 18.405], [-5.182, 7.139, 18.494], [-10.272, 8.422, 18.518], [-2.312, 7.884, 18.577], [-8.261, 6.225, 19.925], [-3.082, 4.848, 19.862], [2.222, 3.633, 19.748], [-6.899, 10.827, 20.713], [-5.693, 5.542, 20.776], [-0.433, 4.231, 20.629], [-6.316, 8.187, 20.774], [-1.102, 6.846, 20.804], [0.205, 1.625, 20.735], [-8.916, 8.89, 21.499], [-3.72, 7.485, 21.556], [-2.396, 2.262, 21.468], [-5.808, 9.736, 23.019], [-4.522, 4.462, 23.029], [0.734, 3.162, 22.963], [-6.84, 6.631, 23.027], [-1.589, 5.299, 22.992], [3.682, 4.02, 22.981], [-3.716, 7.527, 24.539], [-2.377, 2.307, 24.469], [-8.959, 8.803, 24.496], [-6.36, 8.176, 25.217], [-1.088, 6.859, 25.251], [0.206, 1.62, 25.26], [-5.683, 5.558, 25.326], [-0.37, 4.266, 25.241], [-6.951, 10.802, 25.312], [-8.307, 6.203, 26.256], [-3.022, 4.913, 26.194], [2.213, 3.584, 26.085]]}}], "notes_on_the_results": {"notes": ["the search could add or remove atoms at the chemical potentials given, as if from a reservoir, and the interface energy includes what that gained; had the two crystals been their only source, with pure elements left over or the alloy's proportions shifted, the same cells would give 1.43 J/m², or less if those elements reacted in turn", "along (001) this ordered alloy is a stack of pure planes, and the search tried only three of each face's four endings, so which parent compound's layer meets the contact, and a surplus of up to a plane, may come from that limit or from only a slight preference"]}, "run_times": ["structure search with the learned potential PET-MAD, 3 runs (151 to 160 atoms): 435 to 563 s each on 16 vCPUs (Intel Xeon).", "r²SCAN relaxation in our DFT code, 3 runs (151 to 160 atoms): 161 to 366 s each on 16 vCPUs (AMD EPYC).", "r²SCAN single point in our DFT code (151 atoms): 1,211 s on 16 vCPUs (AMD EPYC).", "r²SCAN single point in our DFT code, 2 runs (151 to 160 atoms): 199 to 257 s each on 60 vCPUs (AMD EPYC, Intel Xeon)."]}